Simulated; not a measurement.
{"step": "BH3* + I* → BH2* + HI*", "face": "Mo(111)", "about": "Part of a network of reactions for the thermal atomic layer deposition of Mo on itself. The slab was cut from the crystal at rev-vdW-DF2's lattice (a = 3.149 Å), and is 9.7 Å thick, with its lowest 50% of atoms held. In rev-vdW-DF2 its surface energy is 8% above that of the lowest face that was tried, (110). In rev-vdW-DF2's tests of this slab with Cl, CO and an adatom, a finer k-mesh than the energies' moved an energy of adsorption by up to 0.03 eV (1.5%), a wider cell (where the site was the same) by 0.010 eV (0.6%), and more held layers by 0.06 eV (3.7%), where the percentages are of those energies' mean size.", "method": "Plane-wave PAW DFT in our DFT code. rev-vdW-DF2 made the structures and vibrations, from starts that learned potentials proposed, and r²SCAN+rVV10, optB88-vdW and RPBE are single points on those structures. optB88-vdW is close kin to rev-vdW-DF2, so their agreement shows little, and RPBE has no dispersion, so it binds large fragments too weakly. A star marks what is adsorbed. Each fragment is alone in its cell on a clean face, where a film that grows is crowded and rough. Energies are electronic, with no zero-point energy unless they say so. The slab is Mo84, with its lowest 42 atoms held, in a cell of 1.20 nm² by 25 Å, with a dipole correction. Its k-mesh is 2×2 shifted for structures and 3×3 shifted for energies, which are extrapolated from a Gaussian smearing of 0.2 eV. Each energy had a search for lower electronic states. rev-vdW-DF2's also tested for a magnet, and the other methods have spin only where it found one. Reactants and products are each at their lowest found, and apart, from runs that aren't among those timed here.", "search": "The learned potential PET-MAD began 36 scans and 80 guesses with the bonds half made, and refined the lowest.", "known_errors": ["Against 9 binding energies of H, O and small molecules on Ru, Rh and Ir, derived from measurements, the mean absolute error was 0.33 eV (29% of the mean size) in rev-vdW-DF2, 0.49 (43%) in r²SCAN+rVV10, 0.33 (29%) in optB88-vdW and 0.29 (25%) in RPBE. In rev-vdW-DF2, all of them were too strong. RPBE's error is mostly that of NH₃ and two alkanes, which it binds too weakly or not at all. In rev-vdW-DF2, 7 differences between them of over 0.2 eV (0.61 on average) were 25% off, and 100% had the right sign. So rev-vdW-DF2 missed our pass mark (0.2 eV and 25%, with differences under 50% off and 85% right in sign). Trends between faces are barely tested. No measured case had a halogen, a precursor or a large ligand, or was on Mo or a compound.", "A random 162 steps were searched again on PET-MAD alone, about three times as hard and from another seed. In rev-vdW-DF2 its top was over 0.1 eV lower (about 14% of a typical barrier) in 24, and that much higher in 11. Only 10 of the lower ones were converged saddles that lead to the products, and those were at most 0.5 eV lower.", "As a test of the program alone, VASP made r²SCAN+rVV10 single points on the same structures for 1099 steps of smaller fragments without spin. Its barriers differed from our DFT code's by a mean 0.004 eV (0.6% of their mean size), and by at most 0.03."], "outcome": "Its barrier is unknown, which doesn't show that the step is slow. The search with the potential found no path from these reactants to these products.", "reaction_energy_eV": {"rev-vdW-DF2": 2.19, "r²SCAN+rVV10": 2.36, "optB88-vdW": 2.25, "RPBE": 2.18, "range": "0.18 eV, 8% of their mean size (0.17 eV without RPBE)", "signs": "agree"}, "run_times": ["a search for a fragment's poses with the learned potential PET-MAD (88 atoms): 84 s on 16 vCPUs (AMD EPYC).", "a search for a step's saddles with the learned potential PET-MAD (89 atoms): 955 s on 16 vCPUs (Intel Xeon)."]}